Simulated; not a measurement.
{"material": "amorphous Ga₃₀As₂₁Se₄₉", "nominal_atomic_percent": {"As": 21.0, "Ga": 30.0, "Se": 49.0}, "how_its_cells_were_made": "A learned potential (a NEP) cooled 6 melts of about 100 atoms (starting temperature 1200 K) at 0.7 K/ps, under 0.3 GPa, and another, PET-MAD, annealed them. VASP, in r²SCAN+rVV10 without spin, then relaxed each glass's atoms and volume at 0 K. The melts were cooled under a load, which was chosen to bring six trial glasses near their measured densities. So fast a quench leaves more disorder than a real glass has, and the composition may really crystallise or unmix.", "cell": "Number 6 of 6. One cell's values scatter about the glass's.", "atoms_in_the_cell": {"As": 21, "Ga": 31, "Se": 50}, "structure": {"method": "A learned potential's quench, last relaxed in r²SCAN+rVV10 by our DFT code.", "cubic_cell_side_angstrom": 13.772, "positions_angstrom": {"As": [[13.47, 1.75, 7.5], [7.08, 11.88, 6.22], [1.43, 12.49, 6.35], [2.88, 2.2, 5.52], [4.22, 6.87, 6.02], [4.82, 4.89, 3.97], [8.42, 2.5, 2.99], [6.63, 6.41, 3.12], [0.76, 0.95, 5.47], [12.12, 10.53, 12.41], [10.58, 12.4, 11.43], [3.04, 8.33, 4.39], [6.31, 8.0, 5.09], [7.86, 13.62, 4.64], [1.35, 4.71, 9.04], [1.11, 2.3, 9.44], [10.01, 4.11, 1.15], [10.16, 13.56, 5.76], [3.44, 7.35, 8.34], [4.95, 9.82, 4.16], [3.14, 6.36, 2.82]], "Ga": [[2.89, 13.61, 10.64], [7.72, 9.12, 12.51], [7.32, 4.2, 10.64], [8.09, 3.04, 5.37], [1.11, 10.15, 9.73], [11.67, 9.03, 2.02], [12.05, 7.59, 7.22], [12.82, 13.41, 8.64], [9.25, 2.47, 13.27], [5.66, 7.72, 9.42], [4.12, 10.12, 12.15], [6.38, 1.67, 2.03], [13.06, 12.35, 2.98], [12.24, 4.5, 0.18], [5.44, 2.36, 12.17], [9.11, 6.27, 7.32], [0.49, 9.42, 4.02], [5.4, 9.57, 1.74], [10.09, 5.84, 12.01], [4.63, 11.11, 8.31], [0.41, 3.68, 3.39], [4.95, 2.81, 8.3], [12.23, 6.15, 3.75], [8.07, 11.14, 9.5], [0.6, 4.87, 11.49], [0.49, 10.52, 13.72], [11.31, 9.08, 10.63], [1.71, 2.86, 13.57], [11.75, 3.39, 6.68], [9.65, 0.43, 2.17], [3.43, 1.71, 3.15]], "Se": [[9.64, 3.63, 11.02], [1.83, 9.28, 11.91], [9.23, 7.84, 10.86], [6.6, 9.6, 8.24], [11.33, 0.55, 10.21], [9.89, 8.5, 7.01], [8.62, 5.35, 5.2], [7.11, 1.16, 13.45], [7.98, 13.07, 8.09], [3.35, 1.11, 12.71], [1.56, 11.77, 4.04], [4.64, 3.48, 1.92], [3.76, 4.75, 9.31], [4.04, 11.07, 0.51], [4.95, 7.14, 1.42], [12.48, 6.36, 12.28], [9.76, 1.97, 6.9], [5.49, 8.12, 11.81], [2.38, 5.06, 13.08], [11.87, 3.8, 4.32], [13.74, 5.5, 1.91], [0.19, 12.7, 0.78], [11.97, 10.46, 3.99], [4.91, 13.7, 2.78], [7.07, 5.76, 8.73], [8.48, 12.2, 2.82], [10.71, 0.62, 0.02], [10.52, 10.95, 9.3], [10.39, 7.37, 3.1], [1.79, 4.31, 5.23], [13.24, 8.27, 9.32], [11.6, 0.46, 3.75], [0.35, 8.71, 1.58], [10.51, 10.23, 0.33], [13.01, 11.69, 7.01], [9.0, 6.07, 0.27], [1.19, 1.84, 2.03], [0.7, 12.5, 10.38], [11.33, 5.31, 8.13], [7.71, 11.38, 11.83], [13.33, 2.79, 12.45], [4.67, 11.99, 10.59], [6.48, 1.96, 9.96], [7.67, 9.12, 1.12], [3.05, 1.12, 8.57], [2.64, 9.79, 7.89], [13.71, 7.3, 5.44], [5.86, 4.68, 12.41], [5.89, 2.43, 6.14], [4.8, 12.66, 6.55]]}}, "density": {"method": "The volume that VASP's r²SCAN+rVV10 gave after the learned potential's quench.", "known_error": "It was about 4% under the measured density in 32 chalcogenide glasses and films.", "g_per_cm3": 4.88}, "thermal_conductivity": {"method": "Calculated by the harmonic theory of Allen and Feldman, in r²SCAN+rVV10 without spin, by our plane-wave PAW DFT code. That relaxed the cell's atoms again at its volume, to 0.003 eV/Å, and found its force constants by perturbation theory, at 420 eV and Γ. They were interpolated to 4×4×4 wavevectors. The long-ranged forces of the Born charges are left out in this cell, where the filled and empty levels at that k-point, which may be a defect's, lie within 0.5 eV, and the levels there are smeared by 0.05 eV. A mode's diffusivity sums its couplings to the others by the heat flux, and we gave that sum's delta function a Gaussian's standard deviation of 0.49 meV, which is four spacings of the lower half of the modes. The modes have Bose–Einstein statistics, and the structure is frozen at every temperature. Anharmonicity, the long free paths of sound waves, any electrons' heat and a film's interfaces are left out.", "known_error": "It usually reads low, and it failed its check on changes. For about 35 chalcogenide glasses and films at room temperature, it gave a median of about 0.75 of the measured value, and 0.6 to 1.15 for eight in ten. Most bulk selenides read about 0.7, as did Ge₂Sb₂Te₅, the best-measured film, while one laboratory's films and two Te-rich glasses mostly read high. It followed the changes among bulk Ge–Ga–Se glasses, but among like tellurides it did worse than assuming none. Other temperatures are unchecked, and many such glasses soften or crystallise below 600 K.", "at_300_k_w_per_m_k": 0.219, "along_x_y_and_z_at_300_k_w_per_m_k": [0.231, 0.201, 0.225], "by_temperature_w_per_m_k": {"100 K": 0.188, "150 K": 0.205, "200 K": 0.213, "250 K": 0.217, "300 K": 0.219, "400 K": 0.221, "500 K": 0.222, "600 K": 0.223}}, "run_times": ["r²SCAN+rVV10 relaxation, perturbation theory and Allen–Feldman sums in our DFT code (102 atoms): 3,092 s on 16 vCPUs (AMD EPYC)."]}